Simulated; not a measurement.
{"formula": "La3BiO7", "space_group": "Cmcm", "property": "Seebeck coefficient against doping and temperature", "of": {"carriers": "holes"}, "method": {"name": "Boltzmann equation at a constant relaxation time, on r²SCAN's bands with spin–orbit coupling", "program": "The DFT code and BoltzTraP2 26.3.1", "known_error": "In our only tests with gaps over 1 eV in r²SCAN, on three oxides and TiCoSb, whose gaps reach 2.2 eV, it fell short of all 14 measured coefficients, typically by a third."}, "notes": ["BoltzTraP2 interpolated the bands from 124 k-points that symmetry leaves distinct, and misses further points near the edges by about 1 meV.", "Each mass is that of one parabolic band with as many holes and the same conductivity or Seebeck coefficient.", "The values without an axis are for grains of all orientations side by side.", "While one sign of carrier conducts, the coefficient depends on how the relaxation time changes with energy, and not on its length. The second set of values has scattering in proportion to the density of states, which in doped crystals missed measurements by more, nearly always falling short, and sometimes had the wrong sign.", "The highest power factor is sought among the dopings of 10¹⁷ to 10²¹ per cm³ that give the coefficient the carriers' own sign, and leave the Fermi level within 0.5 eV of the gap.", "Doping only moves the Fermi level in the static crystal's bands, which is crude at 10²¹ per cm³. Phonon drag and polarons are left out, and whether the crystal can be so doped or so heated isn't calculated.", "The remaining notes are on the crystal's structure and ground state.", "The gap in r²SCAN is typically 20 to 30% too narrow, by our tests."], "values": {"net_doping_per_cm3": [1e+18, 1e+19, 1e+20, 1e+21], "seebeck_coefficient_microvolt_per_K": {"300 K": [615, 418, 227, 84], "600 K": [713, 515, 319, 140], "900 K": [762, 564, 366, 176]}, "seebeck_coefficient_with_scattering_by_density_of_states_microvolt_per_K": {"300 K": [553, 356, 169, 31], "600 K": [644, 446, 250, 75], "900 K": [698, 500, 302, 114]}, "seebeck_coefficient_by_axis_microvolt_per_K": {"a": {"300 K": [628, 430, 242, 106], "600 K": [740, 542, 346, 165], "900 K": [784, 586, 388, 194]}, "b": {"300 K": [612, 414, 223, 70], "600 K": [696, 498, 301, 116], "900 K": [739, 541, 343, 150]}, "c": {"300 K": [600, 402, 211, 74], "600 K": [706, 508, 314, 149], "900 K": [782, 584, 388, 209]}}, "conductivity_over_relaxation_time_1e18_per_ohm_m_s": {"300 K": [0.013, 0.13, 1.2, 10], "600 K": [0.01, 0.1, 1.0, 8.7], "900 K": [0.0078, 0.078, 0.77, 6.7]}, "conductivity_over_relaxation_time_by_axis_1e18_per_ohm_m_s": {"a": {"300 K": [0.012, 0.12, 1.2, 12], "600 K": [0.011, 0.11, 1.1, 11], "900 K": [0.0098, 0.098, 0.97, 9.1]}, "b": {"300 K": [0.022, 0.22, 2.1, 17], "600 K": [0.016, 0.16, 1.6, 13], "900 K": [0.011, 0.11, 1.1, 9.1]}, "c": {"300 K": [0.004, 0.04, 0.38, 2.6], "600 K": [0.0029, 0.029, 0.28, 2.3], "900 K": [0.0023, 0.023, 0.22, 2.0]}}, "fermi_level_below_the_valence_band_top_eV": {"300 K": [-0.12, -0.06, 0.01, 0.12], "600 K": [-0.3, -0.18, -0.06, 0.09], "900 K": [-0.52, -0.34, -0.16, 0.04]}, "conductivity_mass_in_electron_masses": {"300 K": [2.2, 2.2, 2.3, 2.7], "600 K": [2.7, 2.7, 2.8, 3.3], "900 K": [3.6, 3.6, 3.7, 4.2]}, "seebeck_mass_in_electron_masses": {"300 K": [2.6, 2.6, 2.6, 2.9], "600 K": [2.7, 2.7, 2.8, 2.8], "900 K": [2.7, 2.7, 2.7, 2.6]}, "highest_power_factor_over_relaxation_time_1e10_W_per_m_K2_s": {"300 K": 7.9, "600 K": 17, "900 K": 21}, "doping_at_that_power_factor_per_cm3": {"300 K": 4e+20, "600 K": 7e+20, "900 K": 9e+20}, "seebeck_coefficient_at_that_power_factor_microvolt_per_K": {"300 K": 128, "600 K": 165, "900 K": 185}, "gap_of_these_bands_eV": 1.94}, "structure": {"cell": {"a": 11.244, "b": 7.741, "c": 7.941}, "sites": [["La", "4a", 0, 0, 0], ["La", "8g", 0.229, 0.2903, 0.25], ["Bi", "4b", 0, 0.5, 0], ["O", "4c", 0, 0.4086, 0.25], ["O", "8g", 0.1312, 0.021, 0.25], ["O", "16h", 0.1284, 0.3075, 0.535]], "relaxed_in": "r²SCAN", "starting_structure": "a guess, made by putting other elements into another crystal's structure, and relaxing or resizing it with learned potentials"}, "ground_state": {"method": "r²SCAN", "program": "dft", "energy_above_hull_meV_per_atom": 10, "magnetic_order": "none"}, "notes_on_the_results": {"notes": ["The bands have a gap of 1.94 eV, against a gap of 1.91 eV without spin–orbit coupling. r²SCAN puts empty f bands too low and filled ones too high, so these results would be unreliable if the narrow f bands of La lay near a band edge, which this calculation doesn't tell.", "Within 0.3 eV of their top, the valence bands have maxima at the zone-boundary point k = (1, 0, 0) (one valley) and at the zone-boundary point k = (1, 0, 0.5) (one valley, 0.08 eV lower). Here k is in the reciprocal axes of the conventional cell. Valleys with a barrier of under 15 meV between them count as one.", "The remaining notes are on the crystal's structure and ground state.", "The crystal lies 10 meV per atom above another structure of this formula, one from Alexandria in space group Cmcm too but with its atoms arranged differently."]}, "run_times": {"this_property": ["r²SCAN+SOC single point with band energies, 3 runs (22 atoms, 36 k-points): from 38 s (bands at 25 k-points) to 76 s (bands at 107 k-points) on 16 vCPUs, summing to 2.7 min.", "BoltzTraP2, band interpolation and Boltzmann transport (22 atoms, 18 bands, 124 irreducible k-points): 6 s on 4 vCPUs (AMD EPYC).", "BoltzTraP2, band interpolation and search for valleys (22 atoms, 18 bands, 124 irreducible k-points): 3 s on 4 vCPUs (AMD EPYC).", "Together these used 44 vCPU-minutes."]}}